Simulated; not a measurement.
{"formula": "CrAsO4", "space_group": "Imma", "property": "dielectric response", "method": {"name": "r²SCAN+U (U = 1 eV on Cr) finite displacements for the vibrations and the Born charges, by forces and Berry phases, and HSE06 perturbation theory for the electronic permittivity, at 0 K, in its magnetic order and averaged over that order's domains", "program": "dft", "known_error": "In our tests of this method on magnetic insulators in which HSE06 gave a value, most of them with a U, the electronic permittivity was typically 5% from the measured one (12 crystals, whose mean errors reached 10%), and the static one typically 7% (15, many measured at room temperature, whose mean errors reached 21%)."}, "notes": ["Perturbation theory here doesn't take r²SCAN with spin, so the electronic permittivity is HSE06's, on the same structure.", "The indices and the reflectance, at normal incidence, hold well below the gap and above the vibrations, and the polarisability is by Clausius and Mossotti's relation. A single permittivity is a mean over directions, and the single index and the reflectance follow from the mean electronic permittivity. The principal indices are listed lowest first, and the birefringence is their spread.", "Tensors have x along a and y in the plane of a and b, and a Born tensor is that of the atom at its site's listed position, with a row for each direction of the field. An element's sites are numbered in the structure's order.", "The listed frequencies are harmonic, at Γ and transverse, with each degenerate set given once. Stability away from Γ wasn't calculated.", "The remaining notes are on the crystal's structure and ground state.", "A real form can lie above another if it is made at high pressure or temperature. DFT can also misrank two forms, as r²SCAN puts rutile above anatase, and hcp Co above bcc.", "In our tests on oxides, the gap in r²SCAN with a U missed measured ones by 0.5 eV on average, and was about as often too wide as too narrow.", "r²SCAN+U can choose the wrong magnetic order, or give one to a crystal that really has none."], "caution": "The crystal's structure or ground state is in some doubt; see the notes after the results.", "values": {"static_permittivity": 7.04, "electronic_permittivity": 3.41, "ionic_permittivity": 3.63, "refractive_index": 1.85, "principal_refractive_indices": [1.787, 1.866, 1.886], "birefringence": 0.099, "reflectance_below_the_gap": 0.089, "electronic_polarisability_Å3_per_formula_unit": 8.16, "static_permittivity_tensor": [[7.58, 0, 0], [0, 6.71, 0], [0, 0, 6.82]], "electronic_permittivity_tensor": [[3.19, 0, 0], [0, 3.56, 0], [0, 0, 3.48]], "born_charges_e": [{"site": "Cr1", "mean": 3.5, "tensor": [[4.45, 0, 0], [0, 3.33, -0.31], [0, 0.63, 2.73]]}, {"site": "Cr2", "mean": 3.39, "tensor": [[2.34, 0, 0.26], [0, 3.81, 0], [0.12, 0, 4.02]]}, {"site": "As1", "mean": 4.04, "tensor": [[4.64, 0, 0], [0, 4.5, 0], [0, 0, 2.97]]}, {"site": "As2", "mean": 3.75, "tensor": [[3.12, 0, 0.45], [0, 3.57, 0], [0.34, 0, 4.55]]}, {"site": "O1", "mean": -1.82, "tensor": [[-1.34, 0, 0], [0, -3.12, -0.36], [0, -0.53, -1.01]]}, {"site": "O2", "mean": -2.0, "tensor": [[-2.55, 0, -0.83], [0, -2.31, 0], [-0.72, 0, -1.14]]}, {"site": "O3", "mean": -1.83, "tensor": [[-2.22, 0, -0.84], [-0.11, -1.8, -0.09], [-0.86, -0.12, -1.46]]}, {"site": "O4", "mean": -1.72, "tensor": [[-0.85, -0.01, 0.06], [0.02, -1.13, 0.5], [0.12, 0.5, -3.17]]}], "infrared_active_frequencies_cm-1": [119, 122, 142, 153, 181, 184, 194, 200, 226, 235, 246, 250, 257, 264, 283, 324, 328, 338, 345, 384, 388, 409, 412, 415, 427, 434, 455, 473, 502, 532, 539, 543, 628, 661, 675, 758, 760, 791, 849, 867, 894, 896, 936], "permittivity_that_each_adds": [0.0, 0.03, 0.01, 0.05, 0.01, 0.02, 0.11, 0.0, 0.27, 0.1, 0.28, 0.0, 0.05, 0.0, 0.1, 0.04, 0.0, 0.06, 0.0, 0.09, 0.0, 0.17, 0.01, 0.16, 0.16, 0.0, 0.2, 0.04, 0.14, 0.14, 0.54, 0.06, 0.03, 0.16, 0.03, 0.03, 0.15, 0.06, 0.09, 0.0, 0.21, 0.0, 0.02], "other_optical_frequencies_cm-1": [81, 125, 128, 132, 133, 141, 169, 185, 189, 193, 195, 196, 199, 212, 214, 220, 222, 250, 261, 284, 287, 294, 314, 316, 317, 333, 346, 353, 358, 380, 395, 406, 406, 419, 433, 443, 451, 463, 471, 481, 483, 516, 526, 529, 543, 579, 600, 601, 678, 739, 758, 761, 782, 809, 827, 881, 885, 888, 909, 918, 932, 951], "highest_polar_longitudinal_frequency_cm-1": 998}, "structure": {"cell": {"a": 10.622, "b": 13.338, "c": 6.499}, "sites": [["Cr", "4a", 0, 0, 0], ["Cr", "8g", 0.25, 0.1357, 0.25], ["As", "4e", 0, 0.25, 0.061], ["As", "8g", 0.25, 0.5742, 0.25], ["O", "8h", 0, 0.144, 0.9248], ["O", "8i", 0.1287, 0.25, 0.2199], ["O", "16j", 0.1357, 0.0184, 0.2078], ["O", "16j", 0.2146, 0.1414, 0.5452]], "relaxed_in": "r²SCAN+U (U = 1 eV on Cr)", "starting_structure": "a calculated one from the Materials Project"}, "ground_state": {"method": "r²SCAN+U", "program": "dft", "energy_above_hull_meV_per_atom": 17, "magnetic_order": "ferrimagnetic", "kind_of_order_is_decided_in_this_method": false}, "notes_on_the_results": {"notes": ["Of the 3.63 that the ions add to the mean permittivity, 0.54 comes from the vibration at 539 cm⁻¹ (kinetic energy 78% O and 15% Cr). The lowest vibration that adds 0.1 or more is at 194 cm⁻¹ (86% O and 13% As), and adds 0.11. The polar vibrations' mean frequency, weighted by what each adds and taken over inverse squares, is 360 cm⁻¹. That leaves out those under 184 cm⁻¹, which together add only 0.09.", "The lowest optical vibration's kinetic energy is 43% As, 36% O and 21% Cr, and the highest one's 90% O.", "The structure's symmetry forbids piezoelectricity.", "For comparison, the crystal was relaxed again and calculated wholly in PBEsol, with a U of 2.8 eV on Cr. Its volume there is 0.4% smaller. Its gap on the k-mesh is then 2.38 eV. That gives a mean electronic permittivity of 4.06 and a static one of 7.88, with the lowest vibration at 80 cm⁻¹. That relaxation, and any run in PBEsol with phonons or Berry phases, count in this record's times, but not in its values.", "The remaining notes are on the crystal's structure and ground state.", "The crystal lies 17 meV per atom above another structure of this formula, one from our own calculations in space group Pbcn.", "The magnetic order is undecided, since the lowest states are too close to rank with confidence.", "The gap depends on the order: in r²SCAN+U and on the same k-points, another state, with opposed spins and no net moment, has a gap that is 0.16 eV narrower."]}, "run_times": {"this_property": ["r²SCAN+U finite-difference Γ-point phonons with their ground state (36 atoms, 45 k-points, spin-polarised): 29 min on 16 vCPUs (AMD EPYC).", "r²SCAN+U single point with Berry-phase polarisation, 59 runs (36 atoms, 5×5×5 k-mesh, spin-polarised): 53 s to 3.2 min each on 16 vCPUs (AMD EPYC), summing to 2.1 h.", "HSE06 single point (36 atoms, 12 k-points, spin-polarised): 98 s on 16 vCPUs (AMD EPYC).", "HSE06 DFPT permittivity and Born charges with their ground state (36 atoms, 12 k-points, further k-points of its own for the field's response, spin-polarised): 11 min on 32 vCPUs (AMD EPYC).", "PBEsol+U single point (36 atoms, 24 k-points, spin-polarised): 35 s on 4 vCPUs (AMD EPYC).", "PBEsol+U single point (36 atoms, 96 k-points, spin-polarised): 45 s on 16 vCPUs (AMD EPYC).", "PBEsol+U relaxation (36 atoms, 24 k-points, spin-polarised, 5 steps): 28 s on 16 vCPUs (AMD EPYC).", "PBEsol+U single point with band energies, 2 runs (36 atoms, 96 k-points, spin-polarised): 66 s (bands at 41 k-points) and 97 s (bands at 61 k-points) on 16 vCPUs (AMD EPYC).", "PBEsol+U DFPT Γ-point phonons, permittivity and Born charges with their ground state (36 atoms, 45 k-points, further k-points of its own for the field's response, spin-polarised): 10 min on 16 vCPUs (AMD EPYC).", "Together these used 51 vCPU-hours."]}}